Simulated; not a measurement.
{"formula": "BiSiTe3", "space_group": "R-3", "property": "point defect", "of": {"defect": "Te vacancy"}, "method": {"name": "r²SCAN+rVV10 supercell at one k-point, searched from several starting structures in PBEsol, corrected for its size, and set against HSE06's band edges", "program": "VASP 6.6.1, with our DFT code for the band edges and the permittivity, and pydefect 0.10.1 for the correction", "known_error": "Seven anion vacancies' levels were 0.6 eV from measured ones on average; formation energies were 0.5 eV off for Schottky and Frenkel pairs, nearly all in halides, and a like calculation of neutral oxygen vacancies was 0.8 eV off."}, "notes": ["Charges from +2 to −4 were calculated, in a supercell of 50 atoms whose images lie 11.1 Å apart. There, at one mean-value k-point, away from Γ, VASP relaxed 14 defect structures with PBEsol, and then, with r²SCAN+rVV10, the best at each charge that the defect held. A relaxation stops, often at its first step in the second functional, once it is predicted to gain under 4 meV more in the first or 8 meV in the second, and that gain is counted. One that runs out of steps may have up to 50 meV left. The size correction (after Kumagai and Oba) uses a static permittivity of 10 to 33 by axis.", "The remaining notes are on the crystal's structure and ground state.", "The ground state's two gaps alone don't show whether spin–orbit coupling has inverted the bands.", "Without spin–orbit coupling, the gap in r²SCAN+rVV10 of a compound of Pb, Bi or Po can be far wider than the real one, as it is in PbTe and Bi₂Te₃.", "With spin–orbit coupling a gap in r²SCAN+rVV10 is usually too narrow, unless the bands are inverted, so it needn't be nearer the real one than the gap without."], "caution": "Some of these results are doubtful; see the notes after them.", "structure": {"cell": {"a": 7.302, "c": 21.84}, "sites": [["Bi", "6c", 0, 0, 0.1671], ["Si", "6c", 0, 0, 0.4471], ["Te", "18f", 0.002, 0.3272, 0.591]], "relaxed_in": "r²SCAN+rVV10", "starting_structure": "a calculated one from the Open Quantum Materials Database"}, "values": {"host_band_gap_eV": 1.24, "stable_charges": [2, 0, -2], "further_charges_may_be_stable": true, "transition_levels": [{"charges": "+2/0", "above_valence_band_eV": 0.08, "below_conduction_band_eV": 1.16}, {"charges": "0/-2", "above_valence_band_eV": 0.73, "below_conduction_band_eV": 0.51}], "formation_energy_with_fermi_level_at_valence_band_top_eV": {"+2": 1.45, "+1": 1.75, "0": 1.61, "-2": 3.06, "-3": 4.5, "-4": 6.04}, "formation_energy_with_fermi_level_in_mid_gap_eV": 1.61, "growth_for_these_energies": {"favours_the_defect": "most", "chemical_potentials_from_elements_at_0_K_eV": {"Te": -0.29}, "in_equilibrium_with": ["elemental Si", "solid Bi₂Te₃ from the Materials Project"]}, "opposite_growth": {"chemical_potentials_from_elements_at_0_K_eV": {"Te": 0.0}, "in_equilibrium_with": ["elemental Te"], "adds_to_formation_energy_eV": 0.29}, "capture_of_a_carrier": {"charge_before": 2, "captures": "electron", "zero_phonon_line_eV": 0.94, "relaxation_energy_eV": 0.77, "mean_phonon_energy_meV": 10, "huang_rhys_factor": 79.2, "classical_barrier_to_nonradiative_capture_eV": 0.01, "emission_peak_if_radiative_eV": null, "emission_width_at_300_K_eV": null}}, "ground_state": {"method": "r²SCAN+rVV10", "program": "our DFT code", "energy_above_hull_meV_per_atom": 0, "magnetic_order": "none"}, "notes_on_the_results": {"notes": ["Aligned by the mean electrostatic potential, HSE06's valence-band top lies 0.16 eV below r²SCAN+rVV10's, and its conduction-band bottom 0.06 eV above r²SCAN+rVV10's, whose gap is 1.02 eV with the supercell's settings. These values leave out spin–orbit coupling, which narrows the ground state's gap by 0.73 eV. Unless it is said below, a deep level stays put while those edges move, so its depth changes by that edge's shift.", "The level (+2/0) takes more than one electron at once (negative U), and there the charge +1 lies 0.22 eV higher. The level (0/−2) is where those two charges cross, but the charge −1 may be stable between them, since its hole might trap itself in so polar a crystal, and no distortion that would trap it was calculated. The charge of 0 may not be stable at all, since the state at a charge of −1 may lie lower.", "At a charge of 0, its nearest Si (at first 2.52 Å away) moves about 0.5 Å inwards. At a charge of +2, its nearest Si (at first 2.52 Å away) moves about 0.95 Å outwards, and one Si and one Te have formed a bond of 2.70 Å. At a charge of −2, its nearest Si (at first 2.52 Å away) moves about 0.4 Å inwards, and two Bi have formed a bond of 3.27 Å.", "At a charge of −4 it or the atoms near it can rearrange, but the best such structure that was found misses being stable by 0.51 eV where it comes nearest: one Si atom nearby moves 1.0 Å towards the site, and then has 1 Si at 2.37 Å, 1 Te at 2.69 Å and 1 Bi at 2.86 Å, while one other Si atom moves 0.5 Å towards the site, and 3 atoms have between them formed 1 Bi–Si bond of 2.86 Å and 1 Bi–Bi bond of 3.26 Å.", "At a charge of +2 the defect can capture an electron from the conduction-band bottom, which frees 0.94 eV. The atoms then move, by 10.5 amu^½ Å in mass-weighted distance, and give 0.77 eV to phonons, so the emission peaks at 0.17 eV. Of that relaxation, 0.04 eV is the correction for the cell's size, mostly for the ions' polarisation beyond it. The motion and its forces are only those within the cell. By the forces that set off that motion, the phonons' mean energy is 10 meV, and so the Huang–Rhys factor is 79. That makes the band 0.20 eV wide at half its height in the cold, and 0.47 eV at 300 K. The two states' parabolas cross 0.01 eV up, which is the classical barrier to capture without light. Any error in HSE06's gap passes into these energies. This capture is at the level (+2/+1), 0.30 eV above the valence-band top and 0.94 eV below the conduction-band bottom. That isn't among the levels above, since the state at a charge of +1 misses being stable by 0.22 eV where it comes nearest. In that state, with one unpaired electron and 33% of the atoms' spin on one Si, its nearest Si (at first 2.52 Å away) moves about 0.1 Å inwards. Stiff modes rule the phonons' mean energy, so the Huang–Rhys factor is a lower bound. By these energies so much of what the capture frees goes to phonons that it would hardly give light, so its peak and width are only for information. In our tests in GaN, this method's emission peaks were 0.15 to 0.9 eV too low.", "That near the valence-band top, and at so high a charge, (+2/0) may not lie in the gap at all, given the error of the correction for the cell's size.", "These further numbers aren't settled. A state at a charge of −1 isn't counted, since a carrier might trap itself more deeply. If it is counted, then by r²SCAN+rVV10's own states, at +2, +1, 0, −1, −2, −3 and −4, the metastable (−1/−2) lies 0.62 eV below the conduction-band bottom.", "The size correction reaches 1.8 eV, so the energy at a charge of −4 is less sure. The level (+2/0) lies inside r²SCAN's own valence band, and would leave the gap if it moved with that edge to HSE06's. Only the nearest neighbours are listed, so longer bonds may be left out."]}, "run_times": {"this_property": ["Our DFT code, r²SCAN single point, 2 runs (10 atoms): 7 s (32 k-points) and 12 s (5×5×5 k-mesh) on 4 vCPUs (AMD EPYC).", "Our DFT code, r²SCAN single point with band energies, 3 runs (10 atoms): from 7 s (32 k-points, bands at 4 k-points) to 21 s (32 k-points, bands at 51 k-points) on 4 vCPUs (AMD EPYC), summing to 38 s.", "Our DFT code, HSE06 single point with band energies (10 atoms, 4×4×4 k-mesh, bands at 2 k-points): 1.7 min on 16 vCPUs (AMD EPYC).", "Our DFT code, r²SCAN DFPT Γ-point phonons, permittivity and Born charges with their ground state (10 atoms, 81 k-points, further k-points of its own for the field's response): 97 s on 16 vCPUs (AMD EPYC).", "pydefect, finite-size charge corrections, 21 runs: 2 to 3 s each on 4 vCPUs, summing to 48 s.", "Its runs, timed or not, include those on the perfect crystal, and any on an element, but not those behind its hull of competing phases."]}}